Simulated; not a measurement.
{"formula": "YbBi2O4Br", "space_group": "P4/mmm", "property": "band gap", "method": {"name": "HSE06, without phonons or spin–orbit coupling", "program": "dft", "known_error": "We have no test on such magnets, and in our tests on 44 magnetic insulators of 3d metals HSE06 missed the measured gap by 0.7 eV on average."}, "notes": ["Whether the gap is direct is judged in the zone of the magnetic cell, which is twice as large as the crystal's primitive cell and folds its bands.", "Spin–orbit coupling, which is left out, may narrow this gap.", "In our tests on 266 insulators with bismuth, it took 0.45 eV off the gap in the median, and up to 1.7.", "HSE06 with spin–orbit coupling isn't set up here for magnets.", "The remaining notes are on the crystal's structure and ground state.", "r²SCAN binds trivalent Yb too weakly, by about 0.6 eV for each Yb atom beyond its usual error, and divalent YbCl₂ by 0.4, in our tests against measurement. It also puts Yb's filled 4f levels too high, which narrows the gap of a compound of divalent Yb or closes it.", "The ground state's two gaps alone don't show whether spin–orbit coupling has inverted the bands.", "r²SCAN can choose the wrong magnetic order, or give one to a crystal that really has none."], "values": {"band_gap_eV": 2.37, "gap_type": "indirect", "least_direct_gap_eV": 2.71, "band_gap_with_spin_orbit_eV": null}, "structure": {"cell": {"a": 3.853, "c": 9.241}, "sites": [["Yb", "1a", 0, 0, 0], ["Bi", "2h", 0.5, 0.5, 0.2667], ["O", "4i", 0, 0.5, 0.1462], ["Br", "1b", 0, 0, 0.5]], "relaxed_in": "r²SCAN", "starting_structure": "a measured one from the Crystallography Open Database"}, "ground_state": {"method": "r²SCAN", "program": "dft", "energy_above_hull_meV_per_atom": 0, "band_gap_eV": 0.88, "band_gap_with_spin_orbit_eV": 0.8, "magnetic_order": "antiferromagnetic"}, "run_times": {"this_property": ["HSE06 single point with band energies (16 atoms, 32 k-points, bands at 5 k-points, spin-polarised): 4.9 min on 16 vCPUs (AMD EPYC)."]}}